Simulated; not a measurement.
{"formula": "Ag3BiSe3", "space_group": "R-3", "property": "relaxed structure and formation energy", "method": {"name": "r²SCAN+rVV10", "program": "dft"}, "notes": ["The values with spin–orbit coupling rest on a further run, with no atom moved. All the others leave it out. In our tests on four compounds of Pb, formation energies lay 0.12 eV per atom below measured enthalpies on average without the coupling, and 0.03 below with it.", "The hull is built from a list of measured and predicted phases of these elements, in the same method. Most of those were relaxed by a learned potential and then loosely by DFT, which in a few left the potential's cell as it was.", "In our tests the cohesive energies of 22 transition metals missed by 0.4 eV per atom on average, and a compound carries its elements' errors in proportion.", "Without spin–orbit coupling, which lowers free atoms of Tl, Pb, Bi and Po, the cohesive energy is too high.", "The formation energy is relative to fcc Ag, rhombohedral Bi and trigonal Se.", "r²SCAN+rVV10 puts Cu's and Ag's filled d levels too high, so such a compound's gap is typically 0.6 to 1.1 eV too narrow, and can close.", "With spin–orbit coupling a gap in r²SCAN+rVV10 is usually too narrow, so it needn't be nearer the real one than the gap without."], "structure": {"cell": {"a": 7.379, "c": 21.34}, "sites": [["Ag", "18f", 0.0136, 0.3681, 0.3679], ["Bi", "6c", 0, 0, 0.1676], ["Se", "18f", -0.0119, 0.333, 0.9066]], "relaxed_in": "r²SCAN+rVV10", "before_relaxation": {"source": "a calculated one from the Alexandria database", "space_group": "R-3", "cell": {"a": 7.569, "c": 21.484}, "sites": [["Ag", "18f", 0.0073, 0.3553, 0.3694], ["Bi", "6c", 0, 0, 0.1678], ["Se", "18f", 0.0008, 0.3357, 0.9076]]}}, "values": {"formation_energy_eV_per_atom": -0.187, "energy_above_hull_meV_per_atom": 55, "cohesive_energy_eV_per_atom": 3.07, "band_gap_eV": 1.09, "gap_is_direct": false, "least_direct_gap_eV": 1.23, "density_g_per_cm3": 7.62, "volume_Å3_per_atom": 23.96, "magnetic_order": "none", "formation_energy_with_spin_orbit_eV_per_atom": -0.15, "band_gap_with_spin_orbit_eV": 0.76, "least_direct_gap_with_spin_orbit_eV": 0.88, "dimensions_of_bonding": 3, "is_polar": false, "nearest_neighbours_Å": {"Ag–Se": 2.66, "Bi–Se": 2.94}, "neighbours": {"Ag": "4 Se at 2.66 to 2.89 Å and 3 Ag (2 at 2.85 and 1 at 2.95 Å) [AgSe₄ tetrahedron, angles 93 to 122°]", "Bi": "6 Se (3 at 2.94 and 3 at 2.96 Å) [BiSe₆ octahedron, angles 83 to 95°]", "Se": "4 Ag at 2.66 to 2.89 Å and 2 Bi at 2.94 and 2.96 Å"}, "shortest_distances_of_other_pairs_Å": {"Ag–Bi": 3.61}, "lowest_mixture_of_other_formulas": [{"formula": "AgBiSe2", "space_group": "R-3m", "share_of_atoms": 0.571, "formation_energy_eV_per_atom": -0.33, "structure_is_from": "the Materials Project"}, {"formula": "Ag2Se", "space_group": "P2_12_12_1", "share_of_atoms": 0.429, "formation_energy_eV_per_atom": -0.125, "structure_is_from": "the Materials Project"}], "energy_above_that_mixture_meV_per_atom": 55}, "notes_on_the_results": {"notes": ["DFT reaches this structure both by itself and after a learned potential has taken the relaxation's first steps. No distortion of lower symmetry was looked for, except any that an order of spins or orbitals brings, so the crystal may be unstable against one.", "Through its 4 Se, Ag shares edges with 3 Ag and 2 Bi, and corners with 6 Ag (Ag–Se–Ag 94 to 110°) and 4 Bi. Through its 6 Se, Bi shares edges with 6 Ag and 3 Bi, and corners with 12 Ag.", "Another structure of this formula, one built by analogy in space group R3c, lies 9 meV per atom below the crystal. That structure has a formation energy of −0.196 eV per atom and 24.0 Å³ per atom, and is listed with 14 atoms in its primitive cell. On its own mesh of k-points, that structure's gap is 0.7 eV in r²SCAN+rVV10 (a full calculation, which looks between those k-points, may find it up to 1 eV narrower, or closed).", "No moments survive from a start with parallel spins.", "The band gap is indirect, from a point near k = (0, 0.19, 0.67) to a point near k = (0.21, 0.16, 0.18). At their nearest, the two edges' k-points lie 0.24 Å⁻¹ apart. The least direct gap lies at a point near k = (0, 0, 0.6). Here k is in the reciprocal axes of the conventional cell."], "on_the_method": {"known_error": "On compounds with a large volume per atom in our tests, it missed measured formation enthalpies by 0.06 eV per atom and volumes by 1.7% on average. Its competing phases and elements may have used any of our builds. Put on one zero, their energies agreed within 0.13 meV per atom in nine of ten, but about one magnetic run in fifty ended in another state."}}, "run_times": {"relaxation_and_ground_state": ["The learned potential PET-MAD, first guess at the structure, which DFT may not use (14 atoms): 13 s on 4 vCPUs (AMD EPYC).", "r²SCAN+rVV10 single point, 3 runs (14 atoms): from 11 s (25 k-points) to 17 s (3×3×3 k-mesh, spin-polarised) on 4 vCPUs (AMD EPYC), summing to 45 s.", "r²SCAN+rVV10 single point (14 atoms, 5×5×5 k-mesh): 8 s on 16 vCPUs (AMD EPYC).", "r²SCAN+rVV10 relaxation, 2 runs (14 atoms): 10 s (3×3×3 k-mesh, 6 steps) and 11 s (25 k-points, 7 steps) on 16 vCPUs (AMD EPYC).", "r²SCAN+rVV10 single point with band energies, 3 runs (14 atoms, 3×3×3 k-mesh): from 10 s (bands at 45 k-points) to 17 s (bands at 74 k-points) on 16 vCPUs (AMD EPYC), summing to 38 s.", "r²SCAN+rVV10+SOC single point with band energies, 2 runs (14 atoms, 25 k-points): 16 s (with a search for the band edges over many further k-points) and 17 s (bands at 11 k-points) on 16 vCPUs (AMD EPYC).", "Together these used 31 vCPU-minutes."]}}